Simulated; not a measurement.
{"formula": "Ag2SiTe2Se", "space_group": "Cmc2_1", "property": "Seebeck coefficient against doping and temperature", "of": {"carriers": "electrons"}, "method": {"name": "Boltzmann equation at a constant relaxation time, on HSE06's bands with spin–orbit coupling, as our own script fitted them to its levels and r²SCAN's", "program": "The DFT code and BoltzTraP2 26.3.1", "known_error": "In our tests on 16 doped crystals with gaps under 1 eV in r²SCAN, it missed 66 measured coefficients by 20 μV/K in the median, and nine in ten by under 70."}, "notes": ["BoltzTraP2 interpolated the bands from 156 k-points that symmetry leaves distinct, and misses further points near the edges by about 2 meV.", "Each mass is that of one parabolic band with as many electrons and the same conductivity or Seebeck coefficient.", "The values without an axis are for grains of all orientations side by side.", "While one sign of carrier conducts, the coefficient depends on how the relaxation time changes with energy, and not on its length. The second set of values has scattering in proportion to the density of states, which in doped crystals missed measurements by more, nearly always falling short, and sometimes had the wrong sign.", "Doping only moves the Fermi level in the static crystal's bands, which is crude at 10²¹ per cm³. Phonon drag and polarons are left out, and whether the crystal can be so doped or so heated isn't calculated.", "The remaining notes are on the crystal's structure and ground state.", "r²SCAN+rVV10 puts Cu's and Ag's filled d levels too high, so such a compound's gap is typically 0.6 to 1.1 eV too narrow, and can close."], "caution": "Some of these results are doubtful; see the notes after them.", "structure": {"cell": {"a": 13.035, "b": 7.463, "c": 6.873}, "sites": [["Ag", "8b", 0.1475, 0.1585, 0], ["Si", "4a", 0, 0.355, 0.4885], ["Te", "8b", 0.1591, 0.1973, 0.3965], ["Se", "4a", 0, 0.3593, 0.8442]], "relaxed_in": "r²SCAN+rVV10", "starting_structure": "a calculated one from the Alexandria database"}, "values": {"net_doping_per_cm3": [1e+18, 1e+19, 1e+20, 1e+21], "seebeck_coefficient_microvolt_per_K": {"300 K": [-264, -101, -66, -42], "600 K": [-381, -205, -125, -71], "900 K": [-504, -321, -186, -91]}, "seebeck_coefficient_with_scattering_by_density_of_states_microvolt_per_K": {"300 K": [-210, -58, 64, 32], "600 K": [-303, -121, 17, 83], "900 K": [-394, -203, -39, 80]}, "seebeck_coefficient_by_axis_microvolt_per_K": {"a": {"300 K": [-264, -98, -70, -37], "600 K": [-376, -199, -125, -66], "900 K": [-494, -316, -183, -87]}, "b": {"300 K": [-264, -100, -75, -42], "600 K": [-382, -207, -134, -68], "900 K": [-508, -325, -191, -85]}, "c": {"300 K": [-264, -103, -62, -44], "600 K": [-382, -206, -122, -75], "900 K": [-506, -321, -185, -95]}}, "conductivity_over_relaxation_time_1e18_per_ohm_m_s": {"300 K": [0.17, 1.6, 8.1, 27], "600 K": [0.13, 1.2, 6.3, 24], "900 K": [0.072, 0.67, 4.6, 21]}, "conductivity_over_relaxation_time_by_axis_1e18_per_ohm_m_s": {"a": {"300 K": [0.12, 1.1, 5.0, 19], "600 K": [0.09, 0.8, 4.1, 16], "900 K": [0.048, 0.45, 3.0, 13]}, "b": {"300 K": [0.11, 1.0, 5.1, 21], "600 K": [0.084, 0.75, 4.1, 17], "900 K": [0.046, 0.43, 3.0, 14]}, "c": {"300 K": [0.29, 2.6, 14, 43], "600 K": [0.22, 2.0, 11, 39], "900 K": [0.12, 1.1, 7.8, 35]}}, "undoped_seebeck_coefficient_microvolt_per_K": {"600 K": -572, "900 K": -288}, "undoped_seebeck_coefficient_with_scattering_by_density_of_states_microvolt_per_K": {"600 K": -865, "900 K": -574}, "undoped_seebeck_coefficient_by_axis_microvolt_per_K": {"a": {"600 K": -181, "900 K": 16}, "b": {"600 K": -625, "900 K": -298}, "c": {"600 K": -780, "900 K": -475}}, "undoped_conductivity_over_relaxation_time_1e18_per_ohm_m_s": {"600 K": 0.00016, "900 K": 0.0078}, "undoped_conductivity_over_relaxation_time_by_axis_1e18_per_ohm_m_s": {"a": {"600 K": 0.00015, "900 K": 0.0071}, "b": {"600 K": 0.0001, "900 K": 0.0049}, "c": {"600 K": 0.00025, "900 K": 0.011}}, "undoped_carriers_of_each_sign_per_cm3": {"600 K": 1000000000000000.0, "900 K": 7.8e+16}, "fermi_level_above_the_conduction_band_bottom_eV": {"300 K": [-0.01, 0.09, 0.27, 0.42], "600 K": [-0.09, 0.04, 0.21, 0.4], "900 K": [-0.24, -0.06, 0.14, 0.37]}, "conductivity_mass_in_electron_masses": {"300 K": [0.16, 0.18, 0.35, 1.0], "600 K": [0.21, 0.24, 0.45, 1.2], "900 K": [0.39, 0.42, 0.62, 1.4]}, "seebeck_mass_in_electron_masses": {"300 K": [0.16, 0.17, 0.49, 1.4], "600 K": [0.21, 0.23, 0.51, 1.2], "900 K": [0.37, 0.4, 0.61, 1.1]}, "highest_power_factor_over_relaxation_time_1e10_W_per_m_K2_s": {"300 K": 6.9, "600 K": 15, "900 K": 21}, "doping_at_that_power_factor_per_cm3": {"300 K": 4e+20, "600 K": 4e+20, "900 K": 5e+20}, "seebeck_coefficient_at_that_power_factor_microvolt_per_K": {"300 K": -63, "600 K": -100, "900 K": -128}, "with_a_coefficient_of_at_least_100_microvolt_per_K": {"highest_power_factor_over_relaxation_time_1e10_W_per_m_K2_s": {"300 K": 1.7}, "doping_at_that_power_factor_per_cm3": {"300 K": 5e+18}, "seebeck_coefficient_at_that_power_factor_microvolt_per_K": {"300 K": -138}}, "gap_of_these_bands_eV": 1.03}, "ground_state": {"method": "r²SCAN+rVV10", "program": "dft", "energy_above_hull_meV_per_atom": 69, "magnetic_order": "none"}, "notes_on_the_results": {"notes": ["The bands are r²SCAN's, corrected by a fit to HSE06's own levels at 38 k-points. Near the edges the fit misses a point that is left out of it by about 3 meV, on average.", "The bands have a gap of 1.03 eV, against a gap of 0.62 eV in r²SCAN with spin–orbit coupling.", "Within 0.3 eV of their bottom, the conduction bands have minima at Γ (one valley), at a point near k = (0.98, 0.32, 0.2) (4 valleys, in one spin–orbit branch, 0.28 eV higher) and at a point near k = (1, 0.33, 0.2) (4 valleys, in one spin–orbit branch, 0.30 eV higher). Here k is in the reciprocal axes of the conventional cell. Valleys with a barrier of under 15 meV between them count as one. Where the coupling parts the spins, a valley that is named for a point may lie beside it.", "The undoped values hang on the gap, and the coefficient above all on the assumption that electrons and holes have the same relaxation time. At 600 and 900 K they hold only for a perfect crystal, since a real one's defects can outnumber so few carriers. At 600 K the coefficient can be tens of μV/K off, since the sums count no state over 18 kT from the Fermi level. At 300 K the gap is too wide for the sums to give them.", "The highest power factor is sought among the dopings of 10¹⁷ to 10²¹ per cm³ that give the coefficient the carriers' own sign, and leave the Fermi level within 0.5 eV of the gap. At 300 K its coefficient is under 100 μV/K in size, so the carriers' own conduction of heat would leave a poor thermoelectric."]}, "run_times": {"this_property": ["r²SCAN single point, 2 runs (12 atoms): 16 s (36 k-points) and 29 s (120 k-points) on 4 vCPUs (AMD EPYC).", "r²SCAN single point with band energies (12 atoms, 72 k-points, bands at 86 k-points): 23 s on 16 vCPUs (AMD EPYC).", "r²SCAN single point with band energies (12 atoms, 72 k-points, bands at 22 k-points): 28 s on 4 vCPUs (AMD EPYC).", "r²SCAN+SOC single point with band energies, 7 runs (12 atoms, 72 k-points): from 28 s (bands at 12 k-points) to 58 s (bands at 48 k-points) on 16 vCPUs, summing to 5.1 min.", "Gaussian-process model of a hybrid's correction to the bands, 3 runs: 1 to 2 s each on 4 vCPUs (AMD EPYC), summing to 5 s.", "HSE06+SOC single point with band energies, 5 runs (12 atoms, 3×3×3 k-mesh, bands at 6 k-points, light settings): 85 s to 2.3 min each on 32 vCPUs (AMD EPYC), summing to 8.7 min.", "BoltzTraP2, band interpolation and Boltzmann transport (12 atoms, 14 bands, 156 irreducible k-points): 8 s on 4 vCPUs (AMD EPYC).", "BoltzTraP2, band interpolation and search for valleys (12 atoms, 14 bands, 156 irreducible k-points): 6 s on 4 vCPUs (AMD EPYC).", "Together these used 6.2 vCPU-hours."]}}